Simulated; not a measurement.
{"series": "On fluorinated monoclinic ZrO₂(-111), with 18.0 F per nm², a compound of Al hands one Cl to one Zr atom, and leaves with one of the surface's halogen atoms", "what_changes": "the ligands that stay", "about": "These values are gathered from the members' own records, and the series may have further members that aren't given here. A pair of members is compared in the methods that have both. The methods disagree on it if two put it in opposite orders, each by more than any stated margin, and it's otherwise too close to tell if one is within that margin. Signs are counted likewise. A percentage is null where the mean size is within the margin. Agreement between methods doesn't show that they're right.", "quantities": [{"quantity": "the barrier from the lowest earlier minimum on the surface to the saddle, in eV", "methods_and_checks": ["A model of a step in thermal atomic layer etching. Materials and reagents are varied systematically, so this pair needn't be a known or workable etch. A star marks what is bound to the surface. Each gas is the one written molecule, though some would condense or form dimers, as those of Al and Ga do strongly. Plane-wave PAW DFT on slabs in the DFT code, with no zero-point terms. A learned potential proposed the structures, r²SCAN+rVV10 converged them, and any other method is a single point on those. This sort missed our check against the temperatures at which chlorosilanes begin to exchange Cl for F on fluoride powders, which tests only an order. Over 14 cases, the path's highest point over the free reagent in r²SCAN+rVV10 put 16 of 22 like pairs (73%) in the measured order, where the mark was 75% and chance gives 50%. No other reagent or sort of surface was tested. Si(CH₃)₄, which doesn't react, lay above SiCl₄ on 5 of the 5 fluorides that have both values, where the mark was 5 of 6. No single step's measured barrier was found. RPBE has no dispersion term, so can put a state that dispersion binds, as it does a large adsorbed molecule, far too high. The methods' agreement is therefore also counted without it. A search with twice the effort and another seed led DFT to a highest saddle or a product over 0.1 eV lower in 8 of 28 repeated cases (by up to 1.19 eV), and to another sort of outcome in 3. On bare oxides alone, it found a lower one in 4 of 7. "], "members": [{"member": "AlCl(CH₃)₂", "note": "F* + AlCl(CH₃)₂ → Cl* + AlF(CH₃)₂. Al goes to a terminal F of the same Zr atom. The Al–F bond is already made at the path's start, and its forming may have a barrier. In r²SCAN+rVV10 this path's own products lie 1.7 eV above the saddle. It's on the prepared surface, which can rebuild to a lower form. Its own record lists a doubt. It counts from the gas bound at another site.", "r²SCAN+rVV10": 0.79, "HSE06-D3(BJ)": 0.87, "rev-vdW-DF2": 0.72, "RPBE": 0.73, "ωB97M-V": 0.75}, {"member": "AlCl₂(CH₃)", "note": "F* + AlCl₂(CH₃) → Cl* + AlFCl(CH₃). Al goes to a bridging F that isn't bonded to that Zr atom. The Al–F bond is already made at the path's start, and its forming may have a barrier. The path starts after a move of one of the surface's F, whose barrier is unknown. In r²SCAN+rVV10 this path's own products lie 1.1 eV above the saddle. It's on the prepared surface, which can rebuild to a lower form. Its own record lists a doubt. It counts from the gas bound at another site.", "r²SCAN+rVV10": 0.5, "HSE06-D3(BJ)": 0.57, "rev-vdW-DF2": 0.46, "RPBE": 0.26, "ωB97M-V": 0.54}, {"member": "AlCl₃", "note": "F* + AlCl₃ → Cl* + AlFCl₂. Al goes to a bridging F of the same Zr atom. The path starts after a move of one of the surface's F, whose barrier is unknown. In r²SCAN+rVV10 this path's own products lie 1.0 eV above the saddle. It's on the prepared surface, which can rebuild to a lower form. Its own record lists a doubt.", "r²SCAN+rVV10": 0.7, "HSE06-D3(BJ)": 0.78, "rev-vdW-DF2": 0.74, "RPBE": 0.97, "ωB97M-V": 0.72}], "agreement": {"margin": 0.03, "all methods but RPBE": {"on_each_member's_sign": {"agree": 3, "disagree": 0}, "on_each_pair's_order": {"agree": 2, "disagree": 0, "too_close_to_tell": 1}}, "all methods": {"on_each_member's_sign": {"agree": 3, "disagree": 0}, "on_each_pair's_order": {"agree": 2, "disagree": 1}}, "HSE06-D3(BJ) against r²SCAN+rVV10": {"on_each_member's_sign": {"agree": 3, "disagree": 0}, "on_each_pair's_order": {"agree": 3, "disagree": 0}, "mean_difference": 0.0767, "mean_absolute_difference_as_percent_of_the_mean_size": 11.6, "mean_absolute_difference_in_changes_between_members_as_percent_of_their_mean_size": 3.4}, "rev-vdW-DF2 against r²SCAN+rVV10": {"on_each_member's_sign": {"agree": 3, "disagree": 0}, "on_each_pair's_order": {"agree": 2, "disagree": 0, "too_close_to_tell": 1}, "mean_difference": -0.0233, "mean_absolute_difference_as_percent_of_the_mean_size": 7.5, "mean_absolute_difference_in_changes_between_members_as_percent_of_their_mean_size": 37.9}, "ωB97M-V against r²SCAN+rVV10": {"on_each_member's_sign": {"agree": 3, "disagree": 0}, "on_each_pair's_order": {"agree": 2, "disagree": 0, "too_close_to_tell": 1}, "mean_difference": 0.00667, "mean_absolute_difference_as_percent_of_the_mean_size": 5.0, "mean_absolute_difference_in_changes_between_members_as_percent_of_their_mean_size": 27.6}, "RPBE against r²SCAN+rVV10": {"on_each_member's_sign": {"agree": 3, "disagree": 0}, "on_each_pair's_order": {"agree": 2, "disagree": 1}, "mean_difference": -0.01, "mean_absolute_difference_as_percent_of_the_mean_size": 28.6, "mean_absolute_difference_in_changes_between_members_as_percent_of_their_mean_size": 175.9}}}, {"quantity": "the largest rise on the whole way from the reactants to the products, any desorption included, in eV", "methods_and_checks": ["A model of a step in thermal atomic layer etching. Materials and reagents are varied systematically, so this pair needn't be a known or workable etch. A star marks what is bound to the surface. Each gas is the one written molecule, though some would condense or form dimers, as those of Al and Ga do strongly. Plane-wave PAW DFT on slabs in the DFT code, with no zero-point terms. A learned potential proposed the structures, r²SCAN+rVV10 converged them, and any other method is a single point on those. This sort missed our check against the temperatures at which chlorosilanes begin to exchange Cl for F on fluoride powders, which tests only an order. Over 14 cases, the path's highest point over the free reagent in r²SCAN+rVV10 put 16 of 22 like pairs (73%) in the measured order, where the mark was 75% and chance gives 50%. No other reagent or sort of surface was tested. Si(CH₃)₄, which doesn't react, lay above SiCl₄ on 5 of the 5 fluorides that have both values, where the mark was 5 of 6. No single step's measured barrier was found. RPBE has no dispersion term, so can put a state that dispersion binds, as it does a large adsorbed molecule, far too high. The methods' agreement is therefore also counted without it. A search with twice the effort and another seed led DFT to a highest saddle or a product over 0.1 eV lower in 8 of 28 repeated cases (by up to 1.19 eV), and to another sort of outcome in 3. On bare oxides alone, it found a lower one in 4 of 7. "], "members": [{"member": "AlCl(CH₃)₂", "note": "F* + AlCl(CH₃)₂ → Cl* + AlF(CH₃)₂. Al goes to a terminal F of the same Zr atom. The Al–F bond is already made at the path's start, and its forming may have a barrier. In r²SCAN+rVV10 this path's own products lie 1.7 eV above the saddle. It's on the prepared surface, which can rebuild to a lower form. Its path ends far above the lowest product."}, {"member": "AlCl₂(CH₃)", "note": "F* + AlCl₂(CH₃) → Cl* + AlFCl(CH₃). Al goes to a bridging F that isn't bonded to that Zr atom. The Al–F bond is already made at the path's start, and its forming may have a barrier. The path starts after a move of one of the surface's F, whose barrier is unknown. In r²SCAN+rVV10 this path's own products lie 1.1 eV above the saddle. It's on the prepared surface, which can rebuild to a lower form. In r²SCAN+rVV10 it is the leaving molecule's desorption (with any later settling of the surface), after the exchange, from the most strongly bound state that a separate search found, into which no path was calculated. Along the path alone it's 1.63 eV. Its own record lists a doubt.", "r²SCAN+rVV10": 1.93, "HSE06-D3(BJ)": 2.0, "rev-vdW-DF2": 1.57, "RPBE": 0.51, "ωB97M-V": 1.94}, {"member": "AlCl₃", "note": "F* + AlCl₃ → Cl* + AlFCl₂. Al goes to a bridging F of the same Zr atom. The path starts after a move of one of the surface's F, whose barrier is unknown. In r²SCAN+rVV10 this path's own products lie 1.0 eV above the saddle. It's on the prepared surface, which can rebuild to a lower form. In r²SCAN+rVV10 it is the leaving molecule's desorption (with any later settling of the surface), after the exchange, from the most strongly bound state that a separate search found, into which no path was calculated. Along the path alone it's 1.67 eV. Its own record lists a doubt.", "r²SCAN+rVV10": 1.94, "HSE06-D3(BJ)": 1.97, "rev-vdW-DF2": 1.55, "RPBE": 1.18, "ωB97M-V": 1.95}], "agreement": {"margin": 0.03, "all methods but RPBE": {"on_each_member's_sign": {"agree": 2, "disagree": 0}, "on_each_pair's_order": {"agree": 0, "disagree": 0, "too_close_to_tell": 1}}, "all methods": {"on_each_member's_sign": {"agree": 2, "disagree": 0}, "on_each_pair's_order": {"agree": 0, "disagree": 0, "too_close_to_tell": 1}}, "HSE06-D3(BJ) against r²SCAN+rVV10": {"on_each_member's_sign": {"agree": 2, "disagree": 0}, "on_each_pair's_order": {"agree": 0, "disagree": 0, "too_close_to_tell": 1}, "mean_difference": 0.05, "mean_absolute_difference_as_percent_of_the_mean_size": 2.6, "mean_absolute_difference_in_changes_between_members_as_percent_of_their_mean_size": null}, "rev-vdW-DF2 against r²SCAN+rVV10": {"on_each_member's_sign": {"agree": 2, "disagree": 0}, "on_each_pair's_order": {"agree": 0, "disagree": 0, "too_close_to_tell": 1}, "mean_difference": -0.375, "mean_absolute_difference_as_percent_of_the_mean_size": 19.4, "mean_absolute_difference_in_changes_between_members_as_percent_of_their_mean_size": null}, "ωB97M-V against r²SCAN+rVV10": {"on_each_member's_sign": {"agree": 2, "disagree": 0}, "on_each_pair's_order": {"agree": 0, "disagree": 0, "too_close_to_tell": 1}, "mean_difference": 0.01, "mean_absolute_difference_as_percent_of_the_mean_size": 0.5, "mean_absolute_difference_in_changes_between_members_as_percent_of_their_mean_size": null}, "RPBE against r²SCAN+rVV10": {"on_each_member's_sign": {"agree": 2, "disagree": 0}, "on_each_pair's_order": {"agree": 0, "disagree": 0, "too_close_to_tell": 1}, "mean_difference": -1.09, "mean_absolute_difference_as_percent_of_the_mean_size": 56.3, "mean_absolute_difference_in_changes_between_members_as_percent_of_their_mean_size": null}}}, {"quantity": "the saddle's energy from the gas, in eV", "methods_and_checks": ["A model of a step in thermal atomic layer etching. Materials and reagents are varied systematically, so this pair needn't be a known or workable etch. A star marks what is bound to the surface. Each gas is the one written molecule, though some would condense or form dimers, as those of Al and Ga do strongly. Plane-wave PAW DFT on slabs in the DFT code, with no zero-point terms. A learned potential proposed the structures, r²SCAN+rVV10 converged them, and any other method is a single point on those. This sort missed our check against the temperatures at which chlorosilanes begin to exchange Cl for F on fluoride powders, which tests only an order. Over 14 cases, the path's highest point over the free reagent in r²SCAN+rVV10 put 16 of 22 like pairs (73%) in the measured order, where the mark was 75% and chance gives 50%. No other reagent or sort of surface was tested. Si(CH₃)₄, which doesn't react, lay above SiCl₄ on 5 of the 5 fluorides that have both values, where the mark was 5 of 6. No single step's measured barrier was found. RPBE has no dispersion term, so can put a state that dispersion binds, as it does a large adsorbed molecule, far too high. The methods' agreement is therefore also counted without it. A search with twice the effort and another seed led DFT to a highest saddle or a product over 0.1 eV lower in 8 of 28 repeated cases (by up to 1.19 eV), and to another sort of outcome in 3. On bare oxides alone, it found a lower one in 4 of 7. "], "members": [{"member": "AlCl(CH₃)₂", "note": "F* + AlCl(CH₃)₂ → Cl* + AlF(CH₃)₂. Al goes to a terminal F of the same Zr atom. The Al–F bond is already made at the path's start, and its forming may have a barrier. In r²SCAN+rVV10 this path's own products lie 1.7 eV above the saddle. It's on the prepared surface, which can rebuild to a lower form. Its own record lists a doubt.", "r²SCAN+rVV10": -0.67, "HSE06-D3(BJ)": -0.74, "rev-vdW-DF2": -0.48, "RPBE": 0.69, "ωB97M-V": -0.74}, {"member": "AlCl₂(CH₃)", "note": "F* + AlCl₂(CH₃) → Cl* + AlFCl(CH₃). Al goes to a bridging F that isn't bonded to that Zr atom. The Al–F bond is already made at the path's start, and its forming may have a barrier. The path starts after a move of one of the surface's F, whose barrier is unknown. In r²SCAN+rVV10 this path's own products lie 1.1 eV above the saddle. It's on the prepared surface, which can rebuild to a lower form. Its own record lists a doubt.", "r²SCAN+rVV10": -0.92, "HSE06-D3(BJ)": -1.01, "rev-vdW-DF2": -0.68, "RPBE": 0.24, "ωB97M-V": -0.91}, {"member": "AlCl₃", "note": "F* + AlCl₃ → Cl* + AlFCl₂. Al goes to a bridging F of the same Zr atom. The path starts after a move of one of the surface's F, whose barrier is unknown. In r²SCAN+rVV10 this path's own products lie 1.0 eV above the saddle. It's on the prepared surface, which can rebuild to a lower form. Its own record lists a doubt.", "r²SCAN+rVV10": -0.8, "HSE06-D3(BJ)": -0.78, "rev-vdW-DF2": -0.39, "RPBE": 1.18, "ωB97M-V": -0.84}], "agreement": {"margin": 0.03, "all methods but RPBE": {"on_each_member's_sign": {"agree": 3, "disagree": 0}, "on_each_pair's_order": {"agree": 2, "disagree": 1}}, "all methods": {"on_each_member's_sign": {"agree": 0, "disagree": 3}, "on_each_pair's_order": {"agree": 2, "disagree": 1}}, "HSE06-D3(BJ) against r²SCAN+rVV10": {"on_each_member's_sign": {"agree": 3, "disagree": 0}, "on_each_pair's_order": {"agree": 3, "disagree": 0}, "mean_difference": -0.0467, "mean_absolute_difference_as_percent_of_the_mean_size": 7.5, "mean_absolute_difference_in_changes_between_members_as_percent_of_their_mean_size": 44.0}, "rev-vdW-DF2 against r²SCAN+rVV10": {"on_each_member's_sign": {"agree": 3, "disagree": 0}, "on_each_pair's_order": {"agree": 2, "disagree": 1}, "mean_difference": 0.28, "mean_absolute_difference_as_percent_of_the_mean_size": 35.1, "mean_absolute_difference_in_changes_between_members_as_percent_of_their_mean_size": 88.0}, "ωB97M-V against r²SCAN+rVV10": {"on_each_member's_sign": {"agree": 3, "disagree": 0}, "on_each_pair's_order": {"agree": 3, "disagree": 0}, "mean_difference": -0.0333, "mean_absolute_difference_as_percent_of_the_mean_size": 5.0, "mean_absolute_difference_in_changes_between_members_as_percent_of_their_mean_size": 32.0}, "RPBE against r²SCAN+rVV10": {"on_each_member's_sign": {"agree": 0, "disagree": 3}, "on_each_pair's_order": {"agree": 2, "disagree": 1}, "mean_difference": 1.5, "mean_absolute_difference_as_percent_of_the_mean_size": 188.3, "mean_absolute_difference_in_changes_between_members_as_percent_of_their_mean_size": 328.0}}}, {"quantity": "the adsorption energy, in eV", "methods_and_checks": ["A model of a step in thermal atomic layer etching. Materials and reagents are varied systematically, so this pair needn't be a known or workable etch. A star marks what is bound to the surface. Each gas is the one written molecule, though some would condense or form dimers, as those of Al and Ga do strongly. Plane-wave PAW DFT on slabs in the DFT code, with no zero-point terms. A learned potential proposed the structures, r²SCAN+rVV10 converged them, and any other method is a single point on those. This sort missed our check against the temperatures at which chlorosilanes begin to exchange Cl for F on fluoride powders, which tests only an order. Over 14 cases, the path's highest point over the free reagent in r²SCAN+rVV10 put 16 of 22 like pairs (73%) in the measured order, where the mark was 75% and chance gives 50%. No other reagent or sort of surface was tested. Si(CH₃)₄, which doesn't react, lay above SiCl₄ on 5 of the 5 fluorides that have both values, where the mark was 5 of 6. No single step's measured barrier was found. RPBE has no dispersion term, so can put a state that dispersion binds, as it does a large adsorbed molecule, far too high. The methods' agreement is therefore also counted without it. A search with twice the effort and another seed led DFT to a highest saddle or a product over 0.1 eV lower in 8 of 28 repeated cases (by up to 1.19 eV), and to another sort of outcome in 3. On bare oxides alone, it found a lower one in 4 of 7. "], "members": [{"member": "AlCl(CH₃)₂", "note": "F* + AlCl(CH₃)₂ → Cl* + AlF(CH₃)₂. The gas is bound as an adduct, by its Al to the surface's F. It's on the prepared surface, which can rebuild to a lower form. Its own record lists a doubt.", "r²SCAN+rVV10": -1.45, "HSE06-D3(BJ)": -1.6, "rev-vdW-DF2": -1.19, "RPBE": -0.04, "ωB97M-V": -1.49}, {"member": "AlCl₂(CH₃)", "note": "F* + AlCl₂(CH₃) → Cl* + AlFCl(CH₃). The gas is bound as an adduct, by its Al to the surface's F. It's on the prepared surface, which can rebuild to a lower form. Its own record lists a doubt.", "r²SCAN+rVV10": -1.42, "HSE06-D3(BJ)": -1.58, "rev-vdW-DF2": -1.14, "RPBE": -0.03, "ωB97M-V": -1.45}, {"member": "AlCl₃", "note": "F* + AlCl₃ → Cl* + AlFCl₂. The gas is bound as an adduct, by its Al to the surface's F. It's on the prepared surface, which can rebuild to a lower form. Its own record lists a doubt.", "r²SCAN+rVV10": -1.5, "HSE06-D3(BJ)": -1.56, "rev-vdW-DF2": -1.13, "RPBE": 0.21, "ωB97M-V": -1.56}], "agreement": {"margin": 0.03, "all methods but RPBE": {"on_each_member's_sign": {"agree": 3, "disagree": 0}, "on_each_pair's_order": {"agree": 0, "disagree": 1, "too_close_to_tell": 2}}, "all methods": {"on_each_member's_sign": {"agree": 1, "disagree": 1, "too_close_to_tell": 1}, "on_each_pair's_order": {"agree": 0, "disagree": 2, "too_close_to_tell": 1}}, "HSE06-D3(BJ) against r²SCAN+rVV10": {"on_each_member's_sign": {"agree": 3, "disagree": 0}, "on_each_pair's_order": {"agree": 0, "disagree": 1, "too_close_to_tell": 2}, "mean_difference": -0.123, "mean_absolute_difference_as_percent_of_the_mean_size": 8.5, "mean_absolute_difference_in_changes_between_members_as_percent_of_their_mean_size": 125.0}, "rev-vdW-DF2 against r²SCAN+rVV10": {"on_each_member's_sign": {"agree": 3, "disagree": 0}, "on_each_pair's_order": {"agree": 0, "disagree": 1, "too_close_to_tell": 2}, "mean_difference": 0.303, "mean_absolute_difference_as_percent_of_the_mean_size": 20.8, "mean_absolute_difference_in_changes_between_members_as_percent_of_their_mean_size": 137.5}, "ωB97M-V against r²SCAN+rVV10": {"on_each_member's_sign": {"agree": 3, "disagree": 0}, "on_each_pair's_order": {"agree": 2, "disagree": 0, "too_close_to_tell": 1}, "mean_difference": -0.0433, "mean_absolute_difference_as_percent_of_the_mean_size": 3.0, "mean_absolute_difference_in_changes_between_members_as_percent_of_their_mean_size": 37.5}, "RPBE against r²SCAN+rVV10": {"on_each_member's_sign": {"agree": 1, "disagree": 1, "too_close_to_tell": 1}, "on_each_pair's_order": {"agree": 0, "disagree": 2, "too_close_to_tell": 1}, "mean_difference": 1.5, "mean_absolute_difference_as_percent_of_the_mean_size": 103.2, "mean_absolute_difference_in_changes_between_members_as_percent_of_their_mean_size": 400.0}}}, {"quantity": "the reaction energy, in eV", "methods_and_checks": ["A model of a step in thermal atomic layer etching. Materials and reagents are varied systematically, so this pair needn't be a known or workable etch. A star marks what is bound to the surface. Each gas is the one written molecule, though some would condense or form dimers, as those of Al and Ga do strongly. Plane-wave PAW DFT on slabs in the DFT code, with no zero-point terms. A learned potential proposed the structures, r²SCAN+rVV10 converged them, and any other method is a single point on those. This sort missed our check against the temperatures at which chlorosilanes begin to exchange Cl for F on fluoride powders, which tests only an order. Over 14 cases, the path's highest point over the free reagent in r²SCAN+rVV10 put 16 of 22 like pairs (73%) in the measured order, where the mark was 75% and chance gives 50%. No other reagent or sort of surface was tested. Si(CH₃)₄, which doesn't react, lay above SiCl₄ on 5 of the 5 fluorides that have both values, where the mark was 5 of 6. No single step's measured barrier was found. RPBE has no dispersion term, so can put a state that dispersion binds, as it does a large adsorbed molecule, far too high. The methods' agreement is therefore also counted without it. A search with twice the effort and another seed led DFT to a highest saddle or a product over 0.1 eV lower in 8 of 28 repeated cases (by up to 1.19 eV), and to another sort of outcome in 3. On bare oxides alone, it found a lower one in 4 of 7. "], "members": [{"member": "AlCl(CH₃)₂", "note": "F* + AlCl(CH₃)₂ → Cl* + AlF(CH₃)₂. It's on the prepared surface, which can rebuild to a lower form. The surface after is in the lowest form that was found with the ligand on that atom, and not the path's own. Its own record lists a doubt.", "r²SCAN+rVV10": 0.19, "rev-vdW-DF2": 0.16, "RPBE": 0.34, "HSE06-D3(BJ)": 0.13, "ωB97M-V": 0.18}, {"member": "AlCl₂(CH₃)", "note": "F* + AlCl₂(CH₃) → Cl* + AlFCl(CH₃). It's on the prepared surface, which can rebuild to a lower form. Its own record lists a doubt.", "r²SCAN+rVV10": 0.16, "HSE06-D3(BJ)": 0.11, "rev-vdW-DF2": 0.14, "RPBE": 0.32, "ωB97M-V": 0.16}, {"member": "AlCl₃", "note": "F* + AlCl₃ → Cl* + AlFCl₂. It's on the prepared surface, which can rebuild to a lower form. Its own record lists a doubt.", "r²SCAN+rVV10": 0.17, "HSE06-D3(BJ)": 0.12, "rev-vdW-DF2": 0.15, "RPBE": 0.33, "ωB97M-V": 0.17}], "agreement": {"margin": 0.03, "all methods but RPBE": {"on_each_member's_sign": {"agree": 3, "disagree": 0}, "on_each_pair's_order": {"agree": 0, "disagree": 0, "too_close_to_tell": 3}}, "all methods": {"on_each_member's_sign": {"agree": 3, "disagree": 0}, "on_each_pair's_order": {"agree": 0, "disagree": 0, "too_close_to_tell": 3}}, "rev-vdW-DF2 against r²SCAN+rVV10": {"on_each_member's_sign": {"agree": 3, "disagree": 0}, "on_each_pair's_order": {"agree": 0, "disagree": 0, "too_close_to_tell": 3}, "mean_difference": -0.0233, "mean_absolute_difference_as_percent_of_the_mean_size": 13.5, "mean_absolute_difference_in_changes_between_members_as_percent_of_their_mean_size": null}, "HSE06-D3(BJ) against r²SCAN+rVV10": {"on_each_member's_sign": {"agree": 3, "disagree": 0}, "on_each_pair's_order": {"agree": 0, "disagree": 0, "too_close_to_tell": 3}, "mean_difference": -0.0533, "mean_absolute_difference_as_percent_of_the_mean_size": 30.8, "mean_absolute_difference_in_changes_between_members_as_percent_of_their_mean_size": null}, "ωB97M-V against r²SCAN+rVV10": {"on_each_member's_sign": {"agree": 3, "disagree": 0}, "on_each_pair's_order": {"agree": 0, "disagree": 0, "too_close_to_tell": 3}, "mean_difference": -0.00333, "mean_absolute_difference_as_percent_of_the_mean_size": 1.9, "mean_absolute_difference_in_changes_between_members_as_percent_of_their_mean_size": null}, "RPBE against r²SCAN+rVV10": {"on_each_member's_sign": {"agree": 3, "disagree": 0}, "on_each_pair's_order": {"agree": 0, "disagree": 0, "too_close_to_tell": 3}, "mean_difference": 0.157, "mean_absolute_difference_as_percent_of_the_mean_size": 90.4, "mean_absolute_difference_in_changes_between_members_as_percent_of_their_mean_size": null}}}]}